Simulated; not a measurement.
{"material": "amorphous Zr₀.₉Ti₀.₁O₂ on 4H-SiC", "family": "amorphous insulators on GaN and silicon carbide", "design": {"channel": "4H-SiC", "host": "Zr", "guest": "Ti", "share": 0.1, "nitrogen": 0}, "what": "one cell of amorphous Zr₀.₉Ti₀.₁O₂", "formula": "Ti3Zr30O66", "method": "Quenched from the melt with the learned potential PET-MAD, which also gave the vibrations, and relaxed with its cell in r²SCAN (our DFT code). The gap with vibrations is from one snapshot, so its difference from the gap at rest is noisy. A gap is at Γ. It passes over one filled level for every 20 anions, and up to as many empty ones that are spread over fewer than ten atoms. The optical permittivity is from r²SCAN in VASP.", "check_against_measurements": {"summary": "Barriers for holes were compared with 18 photoemission values from three groups, mostly of simple oxides on GaN. A change of insulator within one group's values was 0.63 eV off, against 1.03 eV for predicting no change, but among the metal oxides alone it was hardly better than predicting no change. Barriers for electrons failed the same check (1.6 eV off, no better than no change), and oxynitrides, the interface's own dipole and the other properties are unchecked.", "properties": {"barrier for holes": {"bar": "missed, with an error in a change of 0.63 eV, where 0.5 was allowed and predicting no change gives 1.03", "least_change_taken_as_resolved": "0.65 eV"}}, "failed": {"barrier for electrons": "an error in a change of 1.63 eV, against a bar of 0.50 and 1.60 for predicting no change"}}, "known_limit": "Against 12 measured cases on GaN and SiC, ten of this method's conduction edges were within about 0.8 eV, as often high as low. MgO's was about 3 eV too low, and that of an oxide of Al and Ti 1.5 eV too high. So a change in the barrier for electrons between insulators was no better than predicting none.", "caveats": ["By our own rule, a cell is partly crystallised if its cations' strongest Bragg peak is over half a perfect crystal's. Glassy ones have 0.15 to 0.4 of it, and some lie between.", "The hybrid's gaps of these glasses can miss those of real films by about 2 eV either way. Silica's is 9.9 eV against a measured 8.9 (Afanas'ev and Stesmans, 2000), and MgO's barriers on GaN are 2.3 eV for holes and 0.1 for electrons, against a measured 1.2 and 2.8 (Supardan and colleagues, 2019)."], "quench_ps": 13.8, "partly_crystallised": false, "density_g_cm3": 5.172, "optical_permittivity_zz": 4.568, "gap_ev": {"r2scan": 3.916, "hse06": 5.148, "dielectric_dependent_pbe0": 5.61, "dielectric_dependent_pbe0_with_vibrations": 5.341}, "cations": {"Ti": {"anions_around": 5.667, "median_bond_angstrom": 1.96}, "Zr": {"anions_around": 6.7, "median_bond_angstrom": 2.126}}, "largest_force_left_ev_angstrom": 0.023, "structure_from_learned_potential": {"lattice_angstrom": [[10.842, 0.0, 0.0], [0.0, 10.842, 0.0], [0.0, 0.0, 10.842]], "sites_fractional": [["O", 0.8977, 0.8007, 0.1546], ["Zr", 0.1912, 0.341, 0.3331], ["Zr", 0.171, 0.5917, 0.5122], ["Zr", 0.7274, 0.4749, 0.2984], ["O", 0.0574, 0.0019, 0.3787], ["O", 0.2377, 0.8267, 0.8292], ["O", 0.1309, 0.5654, 0.9031], ["Zr", 0.7296, 0.0607, 0.8715], ["Zr", 0.0622, 0.8117, 0.7263], ["Zr", 0.2018, 0.3997, 0.9968], ["O", 0.4489, 0.2777, 0.7028], ["O", 0.6173, 0.0598, 0.0133], ["Zr", 0.5144, 0.6237, 0.0576], ["Zr", 0.4691, 0.1813, 0.3634], ["O", 0.6451, 0.9792, 0.7243], ["O", 0.7577, 0.6811, 0.663], ["O", 0.2019, 0.7475, 0.6148], ["O", 0.1787, 0.2062, 0.9774], ["Zr", 0.4285, 0.4876, 0.783], ["O", 0.1072, 0.9635, 0.608], ["Zr", 0.2384, 0.7097, 0.9772], ["Ti", 0.9837, 0.1113, 0.2665], ["O", 0.9939, 0.7683, 0.9101], ["O", 0.4246, 0.6633, 0.7424], ["O", 0.8403, 0.4099, 0.6942], ["O", 0.6591, 0.2066, 0.7695], ["O", 0.5521, 0.8066, 0.5345], ["O", 0.3529, 0.6686, 0.4594], ["O", 0.8442, 0.5195, 0.9069], ["Zr", 0.696, 0.3773, 0.8372], ["O", 0.9047, 0.1059, 0.927], ["O", 0.1026, 0.7187, 0.3746], ["Zr", 0.9967, 0.4984, 0.7883], ["O", 0.6258, 0.7997, 0.1587], ["O", 0.0136, 0.3504, 0.9294], ["O", 0.0473, 0.4967, 0.1426], ["O", 0.0559, 0.4442, 0.4519], ["Zr", 0.4903, 0.9395, 0.1044], ["O", 0.2851, 0.375, 0.8342], ["O", 0.0919, 0.9906, 0.8634], ["O", 0.8109, 0.565, 0.1319], ["O", 0.3981, 0.975, 0.7043], ["Zr", 0.266, 0.1283, 0.1242], ["O", 0.0829, 0.0291, 0.1365], ["O", 0.6442, 0.6818, 0.9397], ["O", 0.2895, 0.4774, 0.6112], ["Zr", 0.2209, 0.0458, 0.4796], ["O", 0.1558, 0.7453, 0.1374], ["O", 0.8435, 0.6198, 0.3549], ["Ti", 0.5221, 0.1257, 0.6566], ["O", 0.2738, 0.3295, 0.1537], ["O", 0.5522, 0.4569, 0.926], ["Zr", 0.9491, 0.3121, 0.5404], ["O", 0.2157, 0.1406, 0.743], ["O", 0.6126, 0.0186, 0.2622], ["O", 0.4162, 0.7849, 0.011], ["O", 0.2703, 0.1468, 0.3173], ["O", 0.6096, 0.2841, 0.2993], ["O", 0.8945, 0.891, 0.6746], ["Zr", 0.7229, 0.5254, 0.5801], ["O", 0.3197, 0.8995, 0.4435], ["O", 0.7428, 0.2828, 0.996], ["O", 0.3322, 0.9362, 0.1996], ["O", 0.3858, 0.3484, 0.3911], ["O", 0.3543, 0.0271, 0.9717], ["Zr", 0.676, 0.1855, 0.1591], ["Zr", 0.4327, 0.5324, 0.349], ["Zr", 0.9747, 0.9429, 0.0066], ["Zr", 0.7483, 0.8933, 0.2612], ["O", 0.4036, 0.6753, 0.2231], ["Zr", 0.8097, 0.7046, 0.9887], ["O", 0.1435, 0.2345, 0.4996], ["O", 0.5907, 0.1278, 0.512], ["Zr", 0.9886, 0.6506, 0.2429], ["O", 0.835, 0.0542, 0.1862], ["Zr", 0.0496, 0.1842, 0.8271], ["O", 0.458, 0.147, 0.1643], ["Zr", 0.3877, 0.7925, 0.6153], ["O", 0.936, 0.1546, 0.6651], ["O", 0.8019, 0.4004, 0.4609], ["Zr", 0.2713, 0.2934, 0.644], ["O", 0.3456, 0.5526, 0.9927], ["O", 0.7963, 0.8941, 0.9503], ["O", 0.2393, 0.5206, 0.3331], ["O", 0.9018, 0.1667, 0.4219], ["O", 0.5647, 0.5109, 0.2024], ["O", 0.0748, 0.3478, 0.7009], ["Zr", 0.7098, 0.8458, 0.609], ["O", 0.7963, 0.9071, 0.4453], ["O", 0.5972, 0.4615, 0.6931], ["O", 0.0518, 0.2551, 0.2312], ["Zr", 0.9398, 0.0151, 0.5368], ["Zr", 0.8973, 0.4068, 0.0692], ["Ti", 0.278, 0.998, 0.8273], ["O", 0.3677, 0.1474, 0.5379], ["O", 0.0202, 0.6269, 0.6602], ["O", 0.6004, 0.5365, 0.4386], ["O", 0.8133, 0.3265, 0.2112], ["Zr", 0.2735, 0.7818, 0.297]]}, "structure_after_r2scan": {"lattice_angstrom": [[11.135, -0.064, -0.089], [-0.064, 10.543, -0.052], [-0.089, -0.052, 10.766]], "sites_fractional": [["O", 0.9152, 0.8002, 0.1468], ["Zr", 0.188, 0.3496, 0.3133], ["Zr", 0.1658, 0.5984, 0.5036], ["Zr", 0.7315, 0.4949, 0.308], ["O", 0.0432, 0.0014, 0.3729], ["O", 0.242, 0.8424, 0.8181], ["O", 0.1452, 0.5703, 0.8915], ["Zr", 0.7277, 0.0829, 0.8828], ["Zr", 0.0491, 0.8184, 0.7196], ["Zr", 0.2044, 0.3937, 0.9884], ["O", 0.4429, 0.2907, 0.6995], ["O", 0.6144, 0.0635, 0.0203], ["Zr", 0.5245, 0.6031, 0.0659], ["Zr", 0.4586, 0.1753, 0.3703], ["O", 0.641, 0.9917, 0.7384], ["O", 0.7515, 0.696, 0.6772], ["O", 0.1927, 0.7519, 0.6135], ["O", 0.1969, 0.1782, 0.9493], ["Zr", 0.4326, 0.4699, 0.8019], ["O", 0.088, 0.9591, 0.5934], ["Zr", 0.273, 0.7056, 0.9463], ["Ti", 0.9807, 0.1092, 0.2558], ["O", 0.975, 0.7591, 0.8994], ["O", 0.3886, 0.6554, 0.7723], ["O", 0.8323, 0.4239, 0.7125], ["O", 0.6507, 0.2246, 0.7816], ["O", 0.5371, 0.7992, 0.5768], ["O", 0.3514, 0.6781, 0.4658], ["O", 0.8645, 0.5142, 0.9373], ["Zr", 0.7012, 0.4021, 0.8673], ["O", 0.908, 0.1076, 0.9193], ["O", 0.1125, 0.7284, 0.3574], ["Zr", 0.9942, 0.5091, 0.7967], ["O", 0.6607, 0.762, 0.124], ["O", 0.025, 0.3428, 0.9279], ["O", 0.0841, 0.4844, 0.1263], ["O", 0.0528, 0.4585, 0.4203], ["Zr", 0.5004, 0.9326, 0.1059], ["O", 0.2761, 0.3719, 0.8199], ["O", 0.0835, 0.9846, 0.852], ["O", 0.8651, 0.5589, 0.1703], ["O", 0.3951, 0.9934, 0.7191], ["Zr", 0.2697, 0.1118, 0.1201], ["O", 0.0815, 0.0298, 0.1276], ["O", 0.6593, 0.6091, 0.9373], ["O", 0.2826, 0.48, 0.5831], ["Zr", 0.2062, 0.0518, 0.4798], ["O", 0.1821, 0.7371, 0.1147], ["O", 0.761, 0.6849, 0.3529], ["Ti", 0.5197, 0.1325, 0.6723], ["O", 0.2704, 0.3115, 0.1414], ["O", 0.5357, 0.4173, 0.9479], ["Zr", 0.9556, 0.3282, 0.5294], ["O", 0.1974, 0.1365, 0.7139], ["O", 0.6188, 0.9762, 0.2529], ["O", 0.4417, 0.7709, 0.0065], ["O", 0.2505, 0.1416, 0.3097], ["O", 0.6127, 0.2575, 0.3254], ["O", 0.8859, 0.9022, 0.6751], ["Zr", 0.7173, 0.5332, 0.6001], ["O", 0.3156, 0.9112, 0.448], ["O", 0.7576, 0.2734, 0.0008], ["O", 0.3399, 0.9283, 0.196], ["O", 0.38, 0.3481, 0.3734], ["O", 0.3624, 0.0159, 0.977], ["Zr", 0.6776, 0.1743, 0.1782], ["Zr", 0.4376, 0.5339, 0.3636], ["Zr", 0.9696, 0.9406, 0.9962], ["Zr", 0.7595, 0.8506, 0.2677], ["O", 0.4324, 0.6828, 0.2353], ["Zr", 0.8028, 0.7067, 0.9944], ["O", 0.138, 0.2499, 0.4849], ["O", 0.5736, 0.1133, 0.5238], ["Zr", 0.0416, 0.6564, 0.2011], ["O", 0.8366, 0.0509, 0.1889], ["Zr", 0.0427, 0.1841, 0.8117], ["O", 0.4605, 0.1342, 0.1794], ["Zr", 0.3721, 0.7981, 0.64], ["O", 0.9303, 0.1676, 0.6551], ["O", 0.8167, 0.4381, 0.467], ["Zr", 0.265, 0.3009, 0.6344], ["O", 0.3525, 0.5364, 0.998], ["O", 0.7904, 0.895, 0.9479], ["O", 0.2467, 0.5338, 0.3175], ["O", 0.9057, 0.1832, 0.4125], ["O", 0.5703, 0.4966, 0.2139], ["O", 0.0692, 0.3621, 0.6919], ["Zr", 0.6994, 0.8615, 0.6149], ["O", 0.7809, 0.9254, 0.4517], ["O", 0.597, 0.476, 0.7197], ["O", 0.033, 0.2678, 0.2102], ["Zr", 0.9267, 0.022, 0.5275], ["Zr", 0.9167, 0.3866, 0.092], ["Ti", 0.269, 0.0212, 0.8353], ["O", 0.354, 0.1561, 0.534], ["O", 0.0114, 0.6272, 0.6532], ["O", 0.5958, 0.5219, 0.4556], ["O", 0.7974, 0.3315, 0.2194], ["Zr", 0.292, 0.781, 0.302]]}, "run_times": ["r²SCAN and HSE06 on the channel's crystal in our DFT code (8 atoms): 8 s on 16 vCPUs (Intel Xeon).", "melt, quench and vibrations of the glass with PET-MAD, 6 runs (99 atoms): 1,673 to 2,534 s each on 4 vCPUs (AMD EPYC, Intel Xeon).", "r²SCAN relaxation of the glass in our DFT code, 6 runs (99 atoms): 88 to 442 s each on 16 vCPUs (AMD EPYC, Intel Xeon).", "levels of the glass in our DFT code, once with HSE06 and twice with dielectric-dependent PBE0, 6 runs (99 atoms): 208 to 513 s each on 16 vCPUs (AMD EPYC, Intel Xeon).", "melt and quench of the insulator on the channel with PET-MAD, 10 runs (273 atoms): 1,395 to 2,057 s each on 16 vCPUs (AMD EPYC).", "r²SCAN relaxation of the stack in our DFT code, 10 runs (369 atoms): 196 to 669 s each on 16 vCPUs (Intel Xeon)."]}